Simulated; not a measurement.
{"formula": "GaAs", "space_group": "P4_2/mnm", "property": "Seebeck coefficient against doping and temperature", "of": {"carriers": "electrons"}, "method": {"name": "Boltzmann equation at a constant relaxation time, on HSE06's bands with spin–orbit coupling, as our own script fitted them to its levels and r²SCAN's", "program": "The DFT code and BoltzTraP2 26.3.1", "known_error": "In our tests on 16 doped crystals with gaps under 1 eV in r²SCAN, it missed 66 measured coefficients by 20 μV/K in the median, and nine in ten by under 70."}, "notes": ["BoltzTraP2 interpolated the bands from 120 k-points that symmetry leaves distinct, and misses further points near the edges by about 1 meV.", "Each mass is that of one parabolic band with as many electrons and the same conductivity or Seebeck coefficient.", "The values without an axis are for grains of all orientations side by side.", "While one sign of carrier conducts, the coefficient depends on how the relaxation time changes with energy, and not on its length. The second set of values has scattering in proportion to the density of states, which in doped crystals missed measurements by more, nearly always falling short, and sometimes had the wrong sign.", "Doping only moves the Fermi level in the static crystal's bands, which is crude at 10²¹ per cm³. Phonon drag and polarons are left out, and whether the crystal can be so doped or so heated isn't calculated."], "caution": "Some of these results are doubtful; see the notes after them.", "structure": {"cell": {"a": 6.891, "c": 3.998}, "sites": [["Ga", "4f", 0.1755, 0.1755, 0], ["As", "4g", 0.1832, 0.8168, 0]], "relaxed_in": "r²SCAN+rVV10", "starting_structure": "a calculated one from the Alexandria database"}, "values": {"net_doping_per_cm3": [1e+18, 1e+19, 1e+20, 1e+21], "seebeck_coefficient_microvolt_per_K": {"300 K": [-368, -182, -58, null], "600 K": [-465, -272, -115, null], "900 K": [-535, -340, -173, null]}, "seebeck_coefficient_with_scattering_by_density_of_states_microvolt_per_K": {"300 K": [-319, -138, -31, null], "600 K": [-407, -215, -59, null], "900 K": [-459, -264, -89, null]}, "seebeck_coefficient_by_axis_microvolt_per_K": {"a": {"300 K": [-368, -182, -58, null], "600 K": [-464, -270, -112, null], "900 K": [-530, -335, -166, null]}, "c": {"300 K": [-369, -183, -61, null], "600 K": [-470, -278, -126, null], "900 K": [-551, -358, -196, null]}}, "conductivity_over_relaxation_time_1e18_per_ohm_m_s": {"300 K": [0.12, 1.2, 11, null], "600 K": [0.11, 1.1, 11, null], "900 K": [0.11, 1.1, 10, null]}, "conductivity_over_relaxation_time_by_axis_1e18_per_ohm_m_s": {"a": {"300 K": [0.14, 1.4, 13, null], "600 K": [0.13, 1.3, 12, null], "900 K": [0.12, 1.2, 12, null]}, "c": {"300 K": [0.08, 0.79, 7.7, null], "600 K": [0.078, 0.78, 7.7, null], "900 K": [0.078, 0.78, 7.8, null]}}, "undoped_seebeck_coefficient_microvolt_per_K": {"600 K": -487, "900 K": -352}, "undoped_seebeck_coefficient_with_scattering_by_density_of_states_microvolt_per_K": {"600 K": -715, "900 K": -536}, "undoped_seebeck_coefficient_by_axis_microvolt_per_K": {"a": {"600 K": -488, "900 K": -353}, "c": {"600 K": -486, "900 K": -350}}, "undoped_conductivity_over_relaxation_time_1e18_per_ohm_m_s": {"600 K": 2.2e-05, "900 K": 0.0025}, "undoped_conductivity_over_relaxation_time_by_axis_1e18_per_ohm_m_s": {"a": {"600 K": 2.6e-05, "900 K": 0.0028}, "c": {"600 K": 1.5e-05, "900 K": 0.0018}}, "undoped_carriers_of_each_sign_per_cm3": {"600 K": 140000000000000.0, "900 K": 1.6e+16}, "fermi_level_above_the_conduction_band_bottom_eV": {"300 K": [-0.04, 0.03, 0.19, null], "600 K": [-0.15, -0.02, 0.17, null], "900 K": [-0.28, -0.09, 0.14, null]}, "conductivity_mass_in_electron_masses": {"300 K": [0.24, 0.24, 0.26, null], "600 K": [0.25, 0.25, 0.26, null], "900 K": [0.26, 0.26, 0.27, null]}, "seebeck_mass_in_electron_masses": {"300 K": [0.38, 0.38, 0.43, null], "600 K": [0.4, 0.41, 0.46, null], "900 K": [0.46, 0.47, 0.54, null]}, "highest_power_factor_over_relaxation_time_1e10_W_per_m_K2_s": {"300 K": 10, "600 K": 36, "900 K": 72}, "doping_at_that_power_factor_per_cm3": {"300 K": 8e+20, "600 K": 8e+20, "900 K": 9e+20}, "seebeck_coefficient_at_that_power_factor_microvolt_per_K": {"300 K": -38, "600 K": -71, "900 K": -98}, "with_a_coefficient_of_at_least_100_microvolt_per_K": {"highest_power_factor_over_relaxation_time_1e10_W_per_m_K2_s": {"300 K": 4.2, "600 K": 15, "900 K": 70}, "doping_at_that_power_factor_per_cm3": {"300 K": 2e+19, "600 K": 1e+20, "900 K": 8e+20}, "seebeck_coefficient_at_that_power_factor_microvolt_per_K": {"300 K": -127, "600 K": -101, "900 K": -101}}, "gap_of_these_bands_eV": 1.24}, "ground_state": {"method": "r²SCAN+rVV10", "program": "dft", "energy_above_hull_meV_per_atom": 94, "magnetic_order": "none"}, "notes_on_the_results": {"notes": ["The bands are r²SCAN's, corrected by a fit to HSE06's own levels at 39 k-points. Near the edges the fit misses a point that is left out of it by about 3 meV, on average.", "The bands have a gap of 1.24 eV, against a gap of 0.91 eV in r²SCAN with spin–orbit coupling.", "Within 0.3 eV of their bottom, the conduction bands have minima at A (one valley, shared by 2 bands) and at Γ (one valley, 0.14 eV higher). Valleys with a barrier of under 15 meV between them count as one.", "The undoped values hang on the gap, and the coefficient above all on the assumption that electrons and holes have the same relaxation time. At 600 and 900 K they hold only for a perfect crystal, since a real one's defects can outnumber so few carriers. At 600 K the coefficient can be tens of μV/K off, since the sums count no state over 18 kT from the Fermi level. At 300 K the gap is too wide for the sums to give them.", "A null Seebeck coefficient at one doping is where the Fermi level would lie over 0.5 eV beyond the gap, which wasn't calculated.", "The highest power factor is sought among the dopings of 10¹⁷ to 10²¹ per cm³ that give the coefficient the carriers' own sign, and leave the Fermi level within 0.5 eV of the gap. At 300, 600 and 900 K it is still rising at one of those limits. At 300, 600 and 900 K its coefficient is under 100 μV/K in size, so the carriers' own conduction of heat would leave a poor thermoelectric.", "The remaining notes are on the crystal's structure and ground state.", "The crystal lies 94 meV per atom above another structure of this formula, a measured one (COD 9008845) in space group F-43m.", "At its size, the gap in r²SCAN+rVV10 is typically 20 to 40% too narrow, by our tests, and can be under half the real one."]}, "run_times": {"this_property": ["r²SCAN single point, 2 runs (8 atoms): 7 s (48 k-points) and 11 s (192 k-points) on 4 vCPUs (AMD EPYC).", "r²SCAN single point with band energies, 3 runs (8 atoms, 48 k-points): from 6 s (bands at 6 k-points) to 12 s (bands at 53 k-points) on 4 vCPUs (AMD EPYC), summing to 26 s.", "r²SCAN+SOC single point with band energies, 3 runs (8 atoms, 48 k-points): from 12 s (bands at 78 k-points) to 14 s (bands at 42 k-points) on 16 vCPUs, summing to 39 s.", "r²SCAN+SOC single point with band energies, 2 runs (8 atoms, 48 k-points): 12 s (bands at 6 k-points) and 13 s (bands at 9 k-points) on 4 vCPUs (AMD EPYC).", "Gaussian-process model of a hybrid's correction to the bands, 3 runs: 1 s each on 4 vCPUs (AMD EPYC), summing to 3 s.", "HSE06+SOC single point with band energies, 3 runs (8 atoms, 45 k-points, light settings): from 2.4 min (bands at 12 k-points) to 3.5 min (bands at 9 k-points) on 16 vCPUs (Intel Xeon), summing to 8.9 min.", "BoltzTraP2, band interpolation and Boltzmann transport (8 atoms, 8 bands, 120 irreducible k-points): 8 s on 4 vCPUs (AMD EPYC).", "BoltzTraP2, band interpolation and search for valleys (8 atoms, 8 bands, 120 irreducible k-points): 5 s on 4 vCPUs (AMD EPYC).", "Together these used 2.6 vCPU-hours."]}}